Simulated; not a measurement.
{"formula": "Cs3Pr2ErTe6", "space_group": "C2/m", "property": "effective masses", "method": {"name": "r²SCAN+rVV10 without spin–orbit coupling or phonons, as the bare bands' conductivity masses, averaged over each edge's carriers at 300 K", "program": "Our DFT code and BoltzTraP2 26.3.1", "known_error": "We have no test with 4f electrons in the core, and in our tests against HSE06 with spin–orbit coupling, r²SCAN's mean masses were 8% off for the electrons of 12 semiconductors and 13% off for the holes of nine, which were mostly too light."}, "notes": ["A carrier's mass is the harmonic mean over directions.", "The distance to the next band is the least at one k-point, among the states within 0.1 eV of the edge.", "Spin–orbit coupling on its heavy atoms can change the masses markedly.", "Real 4f levels, which are left out, can lie within the gap, and then take the place of a band edge.", "Coordinates of k are in the reciprocal axes of the conventional cell.", "The remaining notes are on the crystal's structure and ground state.", "Pr and Er are calculated as trivalent, with their 4f electrons held in the core, so those moments and levels are left out. Their PAW files are pslibrary's, regenerated with an added f projector that was set by agreement with VASP.", "The gap in r²SCAN+rVV10 is typically 20 to 30% too narrow, by our tests.", "With spin–orbit coupling a gap in r²SCAN+rVV10 is usually too narrow, so it needn't be nearer the real one than the gap without.", "The ground state's values with spin–orbit coupling are our DFT code's without it, plus the changes that VASP finds in r²SCAN, since our DFT code can't add it with our PAW files that hold 4f electrons in the core."], "caution": "The crystal's structure or ground state is in some doubt; see the notes after the results.", "structure": {"cell": {"a": 7.954, "b": 13.776, "c": 9.26, "beta": 106.65}, "sites": [["Cs", "2a", 0, 0, 0], ["Cs", "4g", 0, 0.329, 0], ["Pr", "4h", 0, 0.1662, 0.5], ["Er", "2d", 0, 0.5, 0.5], ["Te", "4i", 0.244, 0, 0.6968], ["Te", "8j", 0.2257, 0.3391, 0.6947]], "relaxed_in": "r²SCAN+rVV10", "starting_structure": "a calculated one from the Alexandria database"}, "values": {"electron_mass_mₑ": 0.48, "electron_masses_by_direction_mₑ": {"along b": 0.42, "along a": 0.43, "normal to the ab plane": 0.64}, "electron_density_of_states_mass_mₑ": 1.2, "effective_density_of_conduction_states_at_300_K_per_cm3": 3.5e+19, "conduction_bottom_at": "zone-boundary point k = (0, 1, 0)", "distance_to_the_next_conduction_band_eV": 0.25, "hole_mass_mₑ": 0.56, "hole_masses_by_direction_mₑ": {"along a": 0.4, "along b": 0.4, "normal to the ab plane": 2.6}, "hole_density_of_states_mass_mₑ": 1.1, "effective_density_of_valence_states_at_300_K_per_cm3": 2.8e+19, "valence_top_at": "Γ", "distance_to_the_next_valence_band_eV": 0.0}, "ground_state": {"method": "r²SCAN+rVV10", "program": "our DFT code", "energy_above_hull_meV_per_atom": 5, "magnetic_order_without_4f_moments": "none"}, "notes_on_the_results": {"notes": ["Two bands meet at the valence top, to within 5 meV.", "The remaining notes are on the crystal's structure and ground state.", "The ground state's band edges weren't searched for again with spin–orbit coupling, so its gap with that may be too wide."]}, "run_times": {"this_property": ["Our DFT code, r²SCAN+rVV10 single point with band energies, 6 runs (12 atoms, 3×3×3 k-mesh): from 20 s (bands at 38 k-points) to 58 s (bands at 320 k-points) on 16 vCPUs (Intel Xeon), summing to 3.4 min.", "BoltzTraP2, band interpolation and Boltzmann transport (12 atoms, 6 bands, 783 irreducible k-points): 18 s on 4 vCPUs (AMD EPYC).", "Together these used 55 vCPU-minutes."]}}